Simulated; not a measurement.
{"formula": "Sr2MgAu3In4", "space_group": "P-4m2", "property": "electric field gradients and quadrupole couplings", "method": {"name": "r²SCAN", "program": "dft", "known_error": "These runs use's own PAW data, which differ from the ground state's."}, "notes": ["The gradients are for atoms at rest. Vzz is the tensor's principal value of largest size. A coupling is the size of eQVzz/h, for the isotope's tabulated quadrupole moment Q (Stone, IAEA, INDC(NDS)-0833, 2021). A site's number counts its element's sites in the structure's order.", "Spin–orbit coupling is left out, which can move the gradients at and beside Au and In. In our tests it moved some heavy elements' by next to nothing, and Bi's in Bi₂Se₃ by over half."], "caution": "Some of these results are doubtful; see the notes after them.", "values": {"sites": {"Sr": {"Vzz_1e21_V_per_m2": 3.55, "asymmetry": 0.24, "isotope": "87Sr", "quadrupole_coupling_size_MHz": 26.2, "highest_NQR_line_MHz": 4.35}, "Mg": {"Vzz_1e21_V_per_m2": -0.83, "asymmetry": 0.0, "isotope": "25Mg", "quadrupole_coupling_size_MHz": 4.01, "highest_NQR_line_MHz": 1.2}, "Au1": {"Vzz_1e21_V_per_m2": -6.18, "asymmetry": 0.0, "Vzz_axis": "along c", "isotope": "197Au", "quadrupole_coupling_size_MHz": 81.7, "highest_NQR_line_MHz": 40.9}, "Au2": {"Vzz_1e21_V_per_m2": -7.32, "asymmetry": 0.23, "Vzz_axis": "along c (towards a neighbouring In)", "isotope": "197Au", "quadrupole_coupling_size_MHz": 96.9, "highest_NQR_line_MHz": 48.9}, "In1": {"Vzz_1e21_V_per_m2": -3.45, "asymmetry": 0.0, "isotope": "115In", "quadrupole_coupling_size_MHz": 64.4, "highest_NQR_line_MHz": 10.7}, "In2": {"Vzz_1e21_V_per_m2": -4.19, "asymmetry": 0.0, "isotope": "115In", "quadrupole_coupling_size_MHz": 78.2, "highest_NQR_line_MHz": 13.0}, "In3": {"Vzz_1e21_V_per_m2": -4.94, "asymmetry": 0.67, "isotope": "115In", "quadrupole_coupling_size_MHz": 92.2, "highest_NQR_line_MHz": 14.8}}}, "structure": {"cell": {"a": 4.517, "c": 12.344}, "sites": [["Sr", "2g", 0, 0.5, 0.2585], ["Mg", "1a", 0, 0, 0], ["Au", "1b", 0.5, 0.5, 0], ["Au", "2g", 0, 0.5, 0.6378], ["In", "1c", 0.5, 0.5, 0.5], ["In", "1d", 0, 0, 0.5], ["In", "2g", 0, 0.5, 0.8582]], "relaxed_in": "r²SCAN", "starting_structure": "a calculated one from the Alexandria database"}, "ground_state": {"method": "r²SCAN", "program": "dft", "energy_above_hull_meV_per_atom": 64, "magnetic_order": "none"}, "notes_on_the_results": {"notes": ["At Au2, a coarser mesh of k-points changes the gradient by 7%.", "By Löwdin's projections in the DFT code, Au1's d orbitals hold 9.69 electrons, and dxy + dx²−y² − (dxz + dyz)/2 − dz² is +0.03, with z along the axis of Vzz; Au2's d orbitals hold 9.63 electrons, and dxy + dx²−y² − (dxz + dyz)/2 − dz² is +0.01, with z along the axis of Vzz. These counts move charge from anions to cations, so they compare only between sites with like neighbours, and to about 0.03 electron. A positive imbalance makes Vzz more positive, but uneven p orbitals, which aren't counted, often outweigh it.", "The gradient at Au1 and Au2 is less sure than the known error says. Those of linear gold(I) were 11 to 38% too small, and those of square-planar gold(III) up to 1.9 mm/s off, most of all where the measured one is near zero.", "At Sr, Mg, In1, In2 and In3, a coarser mesh of k-points may change the gradient by up to a quarter, or by 0.04 × 10²¹ V/m² where it is small."]}, "run_times": {"this_property": ["r²SCAN single point with electric field gradients (10 atoms, 1,568 k-points): 4.9 min on 4 vCPUs (Intel Xeon).", "r²SCAN single point with electric field gradients on a coarser k-mesh as a check (10 atoms, 768 k-points): 34 s on 4 vCPUs (Intel Xeon).", "r²SCAN single point (10 atoms, 384 k-points): 42 s on 4 vCPUs (AMD EPYC).", "Together these used 25 vCPU-minutes."]}}